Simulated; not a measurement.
{"formula": "Ti8O13", "space_group": "R-3", "property": "refractive index and optical absorption", "method": {"name": "r²SCAN+U by independent particles, moved to HSE06's gap, without excitons, local fields, phonons or spin–orbit coupling", "program": "dft", "known_error": "We have no test on magnets, and in our tests on 54 other crystals with direct gaps over 1.2 eV, it missed the refractive index measured below the gap by 3% on average."}, "notes": ["In a magnet one shift for all transitions is crude, and those within an ion's own shell, which colour many such crystals, are missing.", "HSE06 can hold up moments and open a false gap in a compound that is really a metal, as many with one d electron or a mixed valence are.", "The onsets share the error of HSE06's gap. In our tests on seven magnetic oxides of Ti or V, HSE06's gap was 0.9 to 2.2 eV wider than the measured one.", "The remaining notes are on the crystal's structure and ground state.", "r²SCAN+U can choose the wrong magnetic order, or give one to a crystal that really has none.", "A U can give moments to a compound with one d electron that really has none, as it does the metal SrVO₃, and VO₂, whose ions really pair."], "values": {"refractive_index_at_long_wavelengths": 2.35, "electronic_permittivity": 5.53, "refractive_index_at_589_nm": 2.87, "refractive_index_at_589_nm_by_polarisation": {"across c": 2.81, "along c": 3.02}, "birefringence_at_long_wavelengths": 0.046, "birefringence_at_589_nm": 0.211, "abbe_number": null, "onset_of_direct_absorption_at_1_per_μm_eV": 1.84, "onset_above_band_gap_eV": 0.0, "onset_of_direct_absorption_at_10_per_μm_eV": 1.98, "direct_absorption_at_589_nm_per_μm": 15, "efficiency_of_an_ideal_solar_cell_0.5_μm_thick_by_direct_absorption_percent": 26.3}, "structure": {"cell": {"a": 7.906, "c": 14.032}, "sites": [["Ti", "6c", 0, 0, 0.271], ["Ti", "18f", 0.0141, 0.2433, 0.9159], ["O", "3a", 0, 0, 0], ["O", "18f", 0.0177, 0.2007, 0.1684], ["O", "18f", 0.0822, 0.2398, 0.666]], "relaxed_in": "r²SCAN+U (U = 1.4 eV on Ti)", "starting_structure": "a calculated one from the Materials Project"}, "ground_state": {"method": "r²SCAN+U", "program": "dft", "energy_above_hull_meV_per_atom": 29, "magnetic_order": "antiferromagnetic"}, "notes_on_the_results": {"notes": ["Every transition is moved up by 0.78 eV, which makes the least direct gap 1.84 eV, as in HSE06. That is also its band gap.", "The transition across r²SCAN+U's least direct gap is weak: its Kane energy 2|p|²/m is 0.02 eV, as a mean over polarisations (0.03 across c and 0.00 along c). No transition at that point up to 3.0 eV higher has a mean Kane energy of 1 eV.", "The polarisations' onsets lie close together: their spread, from where one reaches 1 per μm to where all do, is 0.02 eV.", "Up to 9 eV, the mean ε₂, smoothed, has peaks of 4.7 at 2.2 eV, 1.4 at 4.4 eV and 5.1 at 6.0 eV.", "Light of 589 nm lies above the direct gap, so the index there is the real part of a complex one, which we haven't tested and which can change fast with the wavelength. The mean index doesn't rise from 656 nm to 486, where it is 2.95 and 2.18, so it has no Abbe number.", "Sunlight (AM1.5G) offers 18.6 mA/cm² above the band gap of 1.84 eV, of which a film 500 nm thick on a mirror, with no reflection at its front, absorbs 18.6. With only the radiative loss of a perfect absorber with that gap, a film's efficiency would be 26.3%."]}, "run_times": {"this_property": ["HSE06 single point (42 atoms, 16 k-points, spin-polarised): 5.8 min on 16 vCPUs (AMD EPYC).", "r²SCAN+U single point with independent-particle optics, 2 runs (42 atoms, 81 k-points, spin-polarised): 42 s (1 k-point for the optics, 132 empty bands) and 18 min (194 empty bands) on 16 vCPUs (AMD EPYC).", "Together these used 6.6 vCPU-hours."]}}